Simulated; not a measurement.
{"formula": "LaTiGe3", "space_group": "P6_3/mmc", "property": "plasma frequency and Fermi velocity", "method": {"name": "r²SCAN", "program": "The DFT code and BoltzTraP2 26.3.1", "known_error": "In our tests on 28 metals, its plasma frequencies missed the measured ones by 13% in the median and were mostly too high, most of all in the magnets Fe and FeSn, at 1.7 and 2.6 times the measured."}, "notes": ["BoltzTraP2 interpolated the bands from 576 irreducible k-points. The sums over the Fermi surface are at 300 K, without spin–orbit coupling. The plasma frequency is Drude's, unscreened. All electrons are taken to have one mean free path λ, which isn't calculated. Correlations that make electrons heavier are left out."], "structure": {"cell": {"a": 6.299, "c": 5.946}, "sites": [["La", "2c", "1/3", "2/3", 0.25], ["Ti", "2a", 0, 0, 0], ["Ge", "6h", 0.8024, 0.6048, 0.25]], "relaxed_in": "r²SCAN", "starting_structure": "a calculated one from the Materials Project"}, "values": {"plasma_frequency_eV": 2.74, "rms_fermi_velocity_1e5_m_per_s": 4.78, "resistivity_times_mean_free_path_1e-16_ohm_m2": 34.7, "lowest_plasma_frequency_eV": 2.7, "highest_plasma_frequency_eV": 2.82, "resistivity_times_mean_free_path_along_best_axis_1e-16_ohm_m2": 31.2, "resistivity_times_mean_free_path_along_worst_axis_1e-16_ohm_m2": 36.7}, "ground_state": {"method": "r²SCAN", "program": "dft", "energy_above_hull_meV_per_atom": 0, "magnetic_order": "none"}, "notes_on_the_results": {"notes": ["The plasma frequency is 2.70 eV in the ab plane and 2.82 along c, with a root mean square of 2.74.", "The resistivity times λ is 36.7 × 10⁻¹⁶ Ω m² in the ab plane and 31.2 along c, with a harmonic mean of 34.7."]}, "run_times": {"this_property": ["r²SCAN single point with band energies (10 atoms, 7×7×7 k-mesh, bands at 50 k-points): 22 s on 4 vCPUs (AMD EPYC).", "r²SCAN single point with band energies, 6 runs (10 atoms, 7×7×7 k-mesh): from 11 s (bands at 96 k-points) to 25 s (bands at 320 k-points) on 16 vCPUs (AMD EPYC), summing to 88 s.", "BoltzTraP2, band interpolation and Boltzmann transport, 4 runs (10 atoms): from 4 s (5 bands, 96 irreducible k-points) to 5 s (5 bands, 576 irreducible k-points) on 4 vCPUs (Intel Xeon), summing to 18 s.", "Together these used 26 vCPU-minutes."]}}